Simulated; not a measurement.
{"series": "Permittivity and gap: a (hkl) superlattice of rock-salt SrO and BaO, with 3 and 1 planes of cations in turn, stress-free", "what_changes": "the layers' plane", "about": "These values are gathered from the members' own records, and the series may have further members that aren't given here. A pair of members is compared in the methods that have both. The methods disagree on it if two put it in opposite orders, each by more than any stated margin, and it's otherwise too close to tell if one is within that margin. Signs are counted likewise. A percentage is null where the mean size is within the margin. Agreement between methods doesn't show that they're right.", "quantities": [{"quantity": "1000 over the static permittivity normal to the layers", "methods_and_checks": ["DFT in VASP at 0 K, in small ordered cells, from structures that the learned potential PET-MAD proposed. Each functional has its own relaxations. Of the checks against measurements that bear on such cells, r²SCAN+rVV10 passed 2 and missed none, as the members' records say. None was of a superlattice."], "members": [{"note": "Its own record lists a doubt.", "r²SCAN+rVV10": 24.4, "PBEsol": 10.4}, {"r²SCAN+rVV10": 42.3, "PBEsol": 33.7, "LDA": 35.3}, {"r²SCAN+rVV10": 46.9, "PBEsol": 39.0, "LDA": 41.6}]}, {"quantity": "1000 over the mean static permittivity", "methods_and_checks": ["DFT in VASP at 0 K, in small ordered cells, from structures that the learned potential PET-MAD proposed. Each functional has its own relaxations. Of the checks against measurements that bear on such cells, r²SCAN+rVV10 passed 2 and missed none, as the members' records say. None was of a superlattice."], "members": [{"note": "Its own record lists a doubt.", "r²SCAN+rVV10": 33.9, "PBEsol": 19.4}, {"r²SCAN+rVV10": 36.7, "PBEsol": 27.2, "LDA": 25.6}, {"r²SCAN+rVV10": 45.0, "PBEsol": 37.0, "LDA": 39.2}]}, {"quantity": "the permittivity between fields of ±1 MV/cm normal to the layers", "methods_and_checks": ["DFT in VASP at 0 K, in small ordered cells, from structures that the learned potential PET-MAD proposed. Each functional has its own relaxations. For such cells it has no check against measurements."], "members": [{"note": "Its own record lists a doubt.", "r²SCAN+rVV10": 39.0, "PBEsol": 62.4, "LDA": 72.8}, {"r²SCAN+rVV10": 23.7, "PBEsol": 29.7, "LDA": 28.1}, {"r²SCAN+rVV10": 21.1, "PBEsol": 25.8, "LDA": 24.2}]}, {"quantity": "the gap, in eV", "methods_and_checks": ["DFT in VASP at 0 K, in small ordered cells, from structures that the learned potential PET-MAD proposed. Each functional has its own relaxations, but for the hybrids and any G₀W₀, which are on the r²SCAN+rVV10 structures. Of the checks against measurements that bear on such cells, HSE06 passed 1 and missed none, as the members' records say. None was of a superlattice."], "members": [{"note": "Its own record lists a doubt.", "r²SCAN+rVV10": 2.58, "PBEsol": 2.06, "LDA": 1.87, "HSE06": 3.64, "dielectric-dependent hybrid": 4.39}, {"r²SCAN+rVV10": 2.93, "PBEsol": 2.41, "LDA": 2.26, "HSE06": 4.01, "dielectric-dependent hybrid": 4.74}, {"r²SCAN+rVV10": 3.17, "PBEsol": 2.72, "LDA": 2.6, "HSE06": 4.22, "dielectric-dependent hybrid": 4.94}]}]}